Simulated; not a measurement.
{"formula": "ZrRu4Sn3", "space_group": "I4/mmm", "property": "band gap", "method": {"name": "HSE06, without phonons or spin–orbit coupling, but for the values that name the coupling", "program": "dft", "known_error": "In our tests HSE06 closed several narrow gaps, of up to 0.3 eV, and an optical one of 0.75 eV. A zero can also be false where the real crystal has a lower symmetry."}, "values": {"band_gap_eV": 0.0, "band_gap_with_spin_orbit_eV": 0.0}, "structure": {"cell": {"a": 4.538, "c": 12.838}, "sites": [["Zr", "2a", 0, 0, 0], ["Ru", "8g", 0, 0.5, 0.1272], ["Sn", "2b", 0, 0, 0.5], ["Sn", "4e", 0, 0, 0.2483]], "relaxed_in": "r²SCAN", "starting_structure": "a calculated one from the Alexandria database"}, "ground_state": {"method": "r²SCAN", "program": "dft", "energy_above_hull_meV_per_atom": 34, "band_gap_eV": 0.0, "band_gap_with_spin_orbit_eV": 0.0, "magnetic_order": "none"}, "notes_on_the_results": {"notes": ["The valence and conduction bands overlap, by at least 0.37 eV.", "When HSE06 is made self-consistent with spin–orbit coupling, any gap is still under 0.05 eV."]}, "run_times": {"this_property": ["HSE06 single point with band energies (8 atoms, 147 k-points, bands at 11 k-points): 19 s on 16 vCPUs (AMD EPYC).", "HSE06+SOC single point with band energies (8 atoms, 147 k-points, bands at 4 k-points): 2.3 min on 32 vCPUs (AMD EPYC).", "Together these used 78 vCPU-minutes."]}}